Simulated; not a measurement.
{"formula": "LaMg2SnN", "space_group": "P4/mmm", "property": "Bader charges", "method": {"name": "r²SCAN, with Bader's analysis of the density", "program": "our DFT code", "known_error": "In our tests on over 100 crystals, our DFT code's and VASP's mean charges of an element differed by 0.01 e in the median, and by about 0.3 e at most, in perchlorates, where our DFT code's match a calculation with all the electrons."}, "notes": ["A Bader charge is not an oxidation state: in a salt it's usually smaller, and in an alloy it also counts how the atoms share the space.", "Our own script averages the atoms' charges, and gives any maximum of the density on a bond between two like atoms of a non-metal or metalloid to those atoms.", "Electrons between the atoms, as in an electride, count as an atom's unless the density has a maximum there.", "The values leave out spin–orbit coupling."], "values": {"mean_charges_e": {"La": 1.45, "Mg": 1.58, "Sn": -2.33, "N": -2.28}, "mean_basin_volumes_Å3": {"La": 21.4, "Mg": 7.2, "Sn": 47.2, "N": 20.7}}, "structure": {"cell": {"a": 4.56, "c": 4.985}, "sites": [["La", "1a", 0, 0, 0], ["Mg", "2e", 0, 0.5, 0.5], ["Sn", "1c", 0.5, 0.5, 0], ["N", "1b", 0, 0, 0.5]], "relaxed_in": "r²SCAN", "starting_structure": "a calculated one from the Alexandria database"}, "ground_state": {"method": "r²SCAN", "program": "our DFT code", "energy_above_hull_meV_per_atom": 96, "magnetic_order": "none"}, "run_times": {"this_property": ["Our DFT code, r²SCAN single point with Bader charges (5 atoms, 810 k-points): 11 s on 4 vCPUs (AMD EPYC)."]}}